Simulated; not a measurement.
{"formula": "KInP", "space_group": "C2/m", "property": "relaxed structure and formation energy", "method": {"name": "r²SCAN+rVV10", "program": "dft", "known_error": "On compounds with a large volume per atom in our tests, it missed measured formation enthalpies by 0.06 eV per atom and volumes by 1.7% on average. Its competing phases and elements may have used any of our builds. Put on one zero, their energies agreed within 0.13 meV per atom in nine of ten, but about one magnetic run in fifty ended in another state."}, "notes": ["A learned potential took the relaxation's first steps, and DFT finished it. No distortion of lower symmetry was looked for, except any that an order of spins or orbitals brings, so the crystal may be unstable against one.", "The hull is built from a list of measured and predicted phases of these elements, in the same method. Most of those were relaxed by a learned potential and then loosely by DFT, which in a few left the potential's cell as it was.", "The formation energy is relative to bcc K, fcc In and black P (measured enthalpies usually start from red P or else from white P, which lies higher).", "Our list of phases has no other structure of this formula, so none was compared."], "caution": "Some of these results are doubtful; see the notes after them.", "structure": {"cell": {"a": 10.912, "b": 4.2, "c": 7.631, "beta": 100.89}, "sites": [["K", "4i", 0.1196, 0, 0.3348], ["In", "4i", 0.3779, 0, 0.0508], ["P", "4i", 0.1825, 0, 0.777]], "relaxed_in": "r²SCAN+rVV10", "before_relaxation": {"source": "a calculated one from the Alexandria database", "space_group": "C2/m", "cell": {"a": 11.027, "b": 4.254, "c": 7.739, "beta": 100.91}, "sites": [["K", "4i", 0.1202, 0, 0.3351], ["In", "4i", 0.3771, 0, 0.0507], ["P", "4i", 0.1823, 0, 0.7771]]}}, "values": {"formation_energy_eV_per_atom": -0.521, "energy_above_hull_meV_per_atom": 0, "cohesive_energy_eV_per_atom": 2.89, "band_gap_eV": 0.94, "gap_is_direct": false, "least_direct_gap_eV": 1.24, "density_g_per_cm3": 3.58, "volume_Å3_per_atom": 28.62, "magnetic_order": "none", "dimensions_of_bonding": 3, "is_polar": false, "nearest_neighbours_Å": {"In–P": 2.63, "K–P": 3.24}, "neighbours": {"K": "4 P (2 at 3.24, 1 at 3.25 and 1 at 3.31 Å) [KP₄, with angles of 81, 104, 106 and 129°]", "In": "3 P (2 at 2.63 and 1 at 2.69 Å) and 1 In at 2.91 Å [InP₃, with angles of 99 and 106°]", "P": "3 In (2 at 2.63 and 1 at 2.69 Å) and 4 K (2 at 3.24, 1 at 3.25 and 1 at 3.31 Å)"}, "shortest_distances_of_other_pairs_Å": {"K–In": 3.62, "K–K": 3.96}, "lowest_mixture_of_other_formulas": [{"formula": "K3In2P3", "space_group": "P2_1/m", "share_of_atoms": 0.821, "formation_energy_eV_per_atom": -0.507, "structure_is_from": "OQMD"}, {"formula": "KIn4", "space_group": "I4/mmm", "share_of_atoms": 0.128, "formation_energy_eV_per_atom": -0.237, "structure_is_from": "the Materials Project"}, {"formula": "InP", "space_group": "F-43m", "share_of_atoms": 0.051, "formation_energy_eV_per_atom": -0.353, "structure_is_from": "the Materials Project"}], "energy_above_that_mixture_meV_per_atom": -56}, "notes_on_the_results": {"notes": ["Through its 3 P, In shares edges with 2 In, and corners with 2 In (In–P–In 106°). That count leaves out K.", "The relaxed crystal is itself among the listed phases, one from Alexandria.", "No moments survive from a start with parallel spins.", "The band gap is indirect, from the zone-boundary point k = (1, 0, 0) to a point near k = (0.04, 0, −0.34). The least direct gap lies at a point near k = (0.72, 0, −0.16). Here k is in the reciprocal axes of the conventional cell.", "At its size, the gap in r²SCAN+rVV10 is typically 20 to 40% too narrow, by our tests, and can be under half the real one."]}, "run_times": {"relaxation_and_ground_state": ["The learned potential PET-MAD, first guess at the structure, which DFT may not use (6 atoms): 14 s on 4 vCPUs (AMD EPYC).", "r²SCAN+rVV10 single point, 2 runs (6 atoms): 7 s (60 k-points, spin-polarised) and 7 s (225 k-points) on 4 vCPUs.", "r²SCAN+rVV10 relaxation (6 atoms, 60 k-points, 6 steps): 12 s on 4 vCPUs (Intel Xeon 6975P-C).", "r²SCAN+rVV10 single point with band energies, 2 runs (6 atoms, 162 k-points): 10 s (bands at 33 k-points) and 23 s (bands at 238 k-points) on 4 vCPUs.", "r²SCAN+rVV10 single point with band energies (6 atoms, 162 k-points, bands at 62 k-points): 4 s on 16 vCPUs (AMD EPYC).", "Together these used 5.9 vCPU-minutes."]}}